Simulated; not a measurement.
{"formula": "SnSe", "space_group": "Pnma", "property": "point defect", "of": {"defect": "Tm on Sn's site"}, "method": {"name": "HSE06 supercell at one k-point, with the atoms held where r²SCAN+rVV10 left them after a search in PBEsol, and corrected for its size, with the 4f electrons of Tm held in the core, as many as Tm³⁺ has", "program": "VASP 6.6.1, with our DFT code for the band gap and the permittivities, and pydefect 0.10.1 for the correction", "known_error": "This sort of defect wasn't checked systematically, but donors' levels deeper than 0.1 eV were 0.3 eV from measured ones on average, and anion vacancies' 0.5 eV; any level at which the 4f shell of Tm gains or loses an electron is missing, and so is any charge that needs one."}, "notes": ["Charges from +1 to −1 were calculated, in a supercell of 48 atoms whose images lie 10.0 Å apart. There, at one mean-value k-point, away from Γ, VASP relaxed ten defect structures with PBEsol, and then, with r²SCAN+rVV10, the best at each charge that the defect held. A relaxation stops, often at its first step in the second functional, once it is predicted to gain under 4 meV more in the first or 8 meV in the second, and that gain is counted. One that runs out of steps may have up to 50 meV left. The size correction (after Kumagai and Oba) uses a static permittivity of 26 to 37 by axis.", "Only the nearest neighbours are listed, so longer bonds may be left out.", "A shallow level's depth isn't the hybrid's own, since the model takes its mass and permittivity from the study in r²SCAN."], "caution": "Some of these results are doubtful; see the notes after them.", "structure": {"cell": {"a": 11.528, "b": 4.121, "c": 4.577}, "sites": [["Sn", "4c", 0.1179, 0.25, 0.1162], ["Se", "4c", 0.3536, 0.25, 0.0145]], "relaxed_in": "r²SCAN+rVV10", "starting_structure": "a calculated one from the Open Quantum Materials Database"}, "values": {"host_band_gap_eV": 1.04, "stable_charges": [1, 0], "transition_levels": [{"charges": "+1/0", "above_valence_band_eV": 1.04, "below_conduction_band_eV": 0.0, "kind": "shallow donor"}]}, "ground_state": {"method": "r²SCAN+rVV10", "program": "our DFT code", "energy_above_hull_meV_per_atom": 0, "magnetic_order": "none"}, "notes_on_the_results": {"notes": ["VASP then ran HSE06 on two of the defect's structures and on the perfect cell, with the atoms held. Those are the states that were stable in r²SCAN or might become so, and the hybrid hasn't tested any other charge. The valence-band top is the perfect cell's highest level, moved by r²SCAN's step from its k-point to the true top, and the gap of 1.0 eV is HSE06's by our DFT code. These values leave out spin–orbit coupling, which narrows the ground state's gap by 0.03 eV.", "As the Fermi level rises through the gap, the defect's charge goes from +1 to 0. (+1/0) is shallow: no deeper state of its electron was found, and a hydrogen-like model with a calculated band mass of 0.24 free-electron masses binds it by under 0.01 eV. No negative state was found to be stable in the gap.", "Counting from the valence-band top, the study from r²SCAN+rVV10's energies, in the same gap, has (+1/0) shallow, under 0.01 eV from the conduction-band bottom by a hydrogen-like model.", "At a charge of +1, it has 6 Se at 2.79 to 3.32 Å, where Sn had 4 Se at 2.76 to 3.48 Å, and lies 0.3 Å off the site.", "In HSE06 some of the charge is in a band at a charge of 0, so that state is left out.", "The 4f electrons of Tm are held in the core, so any band edge, level or trapping that they would bring is left out. At a charge of −1 the extra electrons spread widely from each of the search's usual starting structures that settled in PBEsol, whose conduction band lies too low. So four distorted starting structures were relaxed again at a k-point where that band lies 0.41 eV higher. None gave a settled structure with those electrons localised in the gap. A DX centre isn't ruled out.", "These further numbers aren't settled. A state at a charge of 0 isn't counted, since some of the charge is in a band. If it is counted, then by HSE06's own states, at +1 and 0, (+1/0) lies 0.14 eV inside the conduction band. The energy of so spread an electron depends on the cell. At its one k-point, the perfect crystal's lowest empty level lies 0.32 eV above the conduction-band bottom, and the electron gains up to 0.10 eV by exchange with itself.", "The remaining notes are on the crystal's structure and ground state.", "The crystal's relaxation began in space group Pmc2_1 with 8 atoms in the primitive cell, and ended within 0.03 Å of the higher symmetry of space group Pnma.", "At its size, the gap in r²SCAN+rVV10 is typically 20 to 40% too narrow, by our tests, and can be under half the real one."]}, "run_times": {"this_property": ["Our DFT code, r²SCAN single point, 2 runs (8 atoms): 8 s (48 k-points) and 13 s (192 k-points) on 4 vCPUs (AMD EPYC).", "Our DFT code, r²SCAN single point with band energies, 3 runs (8 atoms, 48 k-points): from 11 s (bands at 27 k-points) to 17 s (bands at 50 k-points) on 4 vCPUs (AMD EPYC), summing to 45 s.", "Our DFT code, HSE06 single point with band energies (8 atoms, 72 k-points, bands at 5 k-points): 94 s on 16 vCPUs (AMD EPYC).", "Our DFT code, r²SCAN single point with band energies (8 atoms, 96 k-points, bands at 4 k-points): 16 s on 4 vCPUs (Intel Xeon).", "Our DFT code, r²SCAN DFPT Γ-point phonons, permittivity and Born charges with their ground state (8 atoms, 100 k-points, 440-point k-mesh for the density and further k-points of its own for the field's response): 2.2 min on 16 vCPUs (AMD EPYC).", "pydefect, finite-size charge corrections, 10 runs: 2 to 3 s each on 4 vCPUs (AMD EPYC), summing to 29 s.", "Its runs, timed or not, include those on the perfect crystal, and the semilocal search for the defect's structures."]}}